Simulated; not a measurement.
{"material": "amorphous Si₄O₅N₂", "defect": "Si in place of O", "method": "These results are calculated by density functional theory, in the hybrid HSE06 unless a key names another functional. The film is modelled by 6 periodic cells, with no surface, which were chosen from 32 for a low energy, a wide gap and few dangling bonds. First learned NEP potentials quenched them from the melt at about 4 K/ps and a chosen density, with springs against gas molecules, and the learned PET-MAD-S 1.6 annealed those. r²SCAN then aged each by keeping whichever of over 100 local disturbances lowered it, and r²SCAN+rVV10 relaxed it to zero stress. Plain r²SCAN then relaxed its atoms once more. Each site is a random O atom of a cell. The film only relaxes about the defect, and isn't melted or annealed with it, so an impurity that was there during growth may be bonded otherwise. Our plane-wave PAW DFT code relaxed each charge at fixed volume and spin, first in r²SCAN (500 eV) from distorted starts and from the neighbouring charges' structures, and then in HSE06 (450 eV) from the best of those, at the k-point (¼, ¼, ¼), with Γ too for the band edges. Spin–orbit coupling and zero-point motion are left out. Charged cells have Kumagai and Oba's correction, and vertical levels that of Gake et al., both in our own code, with the film's dielectric constants from perturbation theory in r²SCAN, at Γ in one to three of its cells.", "known_error": "In our tests, mostly on vacancies, H and main-group guests in oxides and nitrides, a site's thermodynamic level in HSE06 moved by 0.05 eV in VASP at the same structures (root mean square), by 0.2 in a cell four times as large, and by 0.2 with 60% more starts, which moved a mean of six sites by 0.1. Most hardly moved, and a few by 1 eV or more. Those starts moved HSE06's vertical levels by 0.4 eV, and formation energies in both HSE06 and r²SCAN by 0.2, apart from two sites in Si₃N₄. Where we compared them, HSE06's gaps of such cells lay from about 1.5 eV under measured ones (SiO₂ and AlN) to about 1 over (Nb₂O₅), so whether a level near an edge is in a real film's gap isn't settled.", "check_against_measurements": "We found no measured level of an identified defect in an amorphous nitride. In HSE06, eleven vertical levels in amorphous oxides were 0.9 eV from measured absorption, photoemission and detrapping energies (root mean square), which misses our bar of 0.6, though an absorption also has the attraction that these leave out. The error in a change was 1.2 eV, against 2.1 for predicting none. HSE06's thermodynamic levels in two silicate glasses failed against redox potentials in melts: under 80% of pairs were in order, and changes were worse than predicting none. A melt compensates each charge and these cells don't, and the errors follow the defect's charge, by about 1 eV for each unit.", "warnings": ["Some of these results are doubtful; see the notes after them."], "definitions": "A level is the Fermi level at which two relaxed charges are equal in energy, whatever barrier lies between them. A vertical level keeps the atoms of its first charge, and has no attraction between electron and hole. Each method's edges are its own highest filled and lowest empty levels of the same cell with nothing added. They can be tail states, and they and the film's own traps can lie on the miscoordinated atoms that a fast quench leaves. U is the level at which a charge gains an electron less that at which it loses one. It is given only at sites where every carrier is on or beside the defect, so its mean needn't be the difference of the mean levels. A carrier counts as spread if under about half of it lies in a sphere of 15 atoms' volume. So small a cell can't hold a shallow, hydrogen-like state. A state with no unpaired electron is spin-restricted. Each method has its own state of each charge, which is the lowest that it found, except that one with a spread carrier has to be 0.7 eV lower to count, and one with a carrier trapped elsewhere 0.5 eV. Charges that weren't tried can be lower, as the film itself can trap further carriers. A bond is any contact within 0.45 Å of the covalent radii's sum that no third atom bridges at over 80°. Formation energies have the Fermi level at the method's own valence edge, and exchange atoms with Si and O₂ molecules. They leave out what the glass itself gained, where undoing the defect shows a gain. An atom's spin or share is that in its Voronoi cell.", "charges_tried": ["+2", "+1", "0", "−1", "−2"], "site": "3 of 6", "place_angstrom": [3.3, 7.2, 0.8], "bonds_of_the_O_that_was_there_in_r2scan": "Si at 1.61, Si at 1.62 Å", "the_host_cells_atoms_by_number_of_bonds_in_r2scan": {"N": {"2": 1, "3": 19}, "O": {"2": 49, "3": 1}, "Si": {"4": 40}}, "structure_before_relaxing_made_from_the_r2scan_host": {"lattice_angstrom": [[11.6, 0.267, -0.137], [0.267, 11.379, 0.111], [-0.137, 0.111, 11.269]], "positions_angstrom": {"N1": [10.66, 8.31, 9.76], "N2": [6.32, 10.65, 8.86], "N3": [9.03, 11.58, 1.66], "N4": [0.38, 2.73, 5.43], "N5": [5.75, 4.04, 0.46], "N6": [9.39, 2.13, 3.01], "N7": [0.46, 5.58, 5.05], "N8": [8.71, 9.1, 3.46], "N9": [8.63, 5.84, 7.69], "N10": [0.14, 0.65, 1.58], "N11": [6.67, 2.21, 2.33], "N12": [10.75, 4.31, 6.97], "N13": [6.75, 9.85, 6.01], "N14": [4.08, 11.04, 10.7], "N15": [3.14, 1.03, 8.37], "N16": [11.04, 7.17, 7.24], "N17": [11.23, 8.55, 4.75], "N18": [7.51, 11.49, 4.0], "N19": [1.23, 5.93, 2.29], "N20": [3.11, 2.29, 5.88], "O21": [8.53, 3.52, 9.01], "O22": [10.58, 6.41, 0.52], "O23": [11.06, 1.41, 7.45], "O24": [10.73, 4.4, 2.2], "O25": [3.9, 9.74, 8.29], "O26": [10.17, 6.84, 2.97], "O27": [8.75, 8.47, 7.62], "O28": [2.94, 11.08, 1.73], "O29": [3.9, 3.63, 8.17], "O30": [2.16, 3.85, 3.79], "O31": [10.66, 10.77, 3.22], "O32": [3.96, 5.94, 7.03], "O33": [4.07, 2.56, 1.99], "O34": [8.33, 3.08, 0.31], "O35": [1.47, 10.13, 3.6], "O36": [1.34, 1.04, 10.48], "O37": [1.55, 10.59, 7.69], "O38": [4.62, 1.1, 4.02], "O39": [4.81, 9.13, 1.45], "O40": [5.85, 6.69, 0.59], "O41": [3.05, 4.59, 0.67], "O42": [1.83, 1.27, 3.64], "O43": [1.87, 7.54, 6.35], "O44": [5.56, 0.97, 6.52], "O45": [10.76, 10.06, 7.71], "O46": [6.25, 8.66, 4.02], "O47": [3.63, 11.07, 6.06], "O48": [3.56, 2.44, 10.71], "O49": [9.65, 4.41, 4.5], "O50": [1.16, 6.38, 10.83], "O51": [8.02, 4.45, 2.36], "O52": [11.61, 11.2, 5.51], "O53": [8.81, 10.16, 10.03], "O54": [7.75, 1.23, 9.98], "O55": [11.31, 10.87, 10.62], "O56": [6.25, 4.62, 7.84], "O57": [5.22, 0.18, 1.65], "O58": [1.4, 2.96, 7.97], "O59": [4.95, 8.57, 10.26], "O60": [7.26, 5.57, 10.06], "O61": [10.77, 5.58, 9.39], "O62": [6.6, 7.23, 6.44], "O63": [3.04, 6.22, 4.48], "O64": [4.67, 5.67, 9.63], "O65": [4.3, 8.2, 5.75], "O66": [10.1, 9.19, 1.02], "O67": [8.22, 11.56, 7.68], "O68": [10.29, 2.01, 10.48], "O69": [8.93, 7.15, 5.3], "Si70": [2.94, 1.07, 10.08], "Si71": [4.12, 3.39, 0.61], "Si72": [5.16, 1.51, 2.57], "Si73": [10.22, 0.91, 2.2], "Si74": [3.32, 6.95, 5.93], "Si75": [3.11, 10.95, 7.59], "Si76": [11.1, 5.98, 1.97], "Si77": [7.33, 9.91, 4.32], "Si78": [1.48, 0.11, 2.59], "Si79": [4.7, 5.01, 8.13], "Si80": [7.89, 1.13, 2.8], "Si81": [7.65, 4.85, 8.64], "Si82": [8.73, 2.47, 10.25], "Si83": [4.25, 1.02, 5.56], "Si84": [11.66, 11.25, 7.12], "Si85": [5.82, 5.58, 10.8], "Si86": [10.34, 5.67, 7.84], "Si87": [4.74, 7.85, 0.46], "Si88": [5.88, 8.44, 5.6], "Si89": [10.32, 8.54, 8.07], "Si90": [9.41, 10.02, 2.23], "Si91": [8.19, 7.19, 6.76], "Si92": [10.2, 9.68, 10.7], "Si93": [9.71, 7.88, 4.1], "Si94": [9.41, 3.85, 3.0], "Si95": [1.88, 2.52, 4.67], "Si96": [2.24, 5.98, 0.85], "Si97": [0.07, 2.6, 7.14], "Si98": [2.92, 2.53, 7.57], "Si99": [11.06, 4.46, 5.28], "Si100": [11.49, 0.99, 10.96], "Si101": [11.18, 6.78, 10.39], "Si102": [7.14, 3.5, 1.34], "Si103": [1.76, 5.41, 3.88], "Si104": [6.72, 11.09, 7.17], "Si105": [0.36, 7.08, 5.94], "Si106": [4.88, 10.02, 9.55], "Si107": [7.88, 11.23, 9.26], "Si108": [11.73, 10.12, 4.33], "Si109": [4.36, 10.63, 1.11], "Si110": [3.3, 7.2, 0.8]}}, "gap_in_hse06_ev": 5.06, "gap_in_r2scan_ev": 4.09, "levels": [{"charges": "+2/+1", "above_valence_edge_in_hse06_ev": 0.95, "below_conduction_edge_in_hse06_ev": 4.11, "above_valence_edge_in_r2scan_ev": 0.19}, {"charges": "+1/0", "above_valence_edge_in_hse06_ev": 1.04, "below_conduction_edge_in_hse06_ev": 4.02, "above_valence_edge_in_r2scan_ev": 0.35}, {"charges": "0/−1", "above_valence_edge_in_hse06_ev": 3.36, "below_conduction_edge_in_hse06_ev": 1.7, "above_valence_edge_in_r2scan_ev": 2.57}, {"charges": "−1/−2", "above_valence_edge_in_hse06_ev": 4.59, "below_conduction_edge_in_hse06_ev": 0.47, "above_valence_edge_in_r2scan_ev": 3.95}], "vertical_levels": [{"from_charge": "+2", "to_charge": "+1", "above_valence_edge_in_hse06_ev": 2.8, "below_conduction_edge_in_hse06_ev": 2.27}, {"from_charge": "+1", "to_charge": "+2", "above_valence_edge_in_hse06_ev": -0.95, "below_conduction_edge_in_hse06_ev": 6.01, "notes_on_hse06": ["Here it lies within the valence band."]}, {"from_charge": "+1", "to_charge": "0", "above_valence_edge_in_hse06_ev": 2.87, "below_conduction_edge_in_hse06_ev": 2.19}, {"from_charge": "0", "to_charge": "+1", "above_valence_edge_in_hse06_ev": -0.42, "below_conduction_edge_in_hse06_ev": 5.49, "notes_on_hse06": ["Here it lies within the valence band."]}, {"from_charge": "0", "to_charge": "−1", "above_valence_edge_in_hse06_ev": 5.35, "below_conduction_edge_in_hse06_ev": -0.28, "notes_on_hse06": ["Here it lies within the conduction band."]}, {"from_charge": "−1", "to_charge": "0", "above_valence_edge_in_hse06_ev": 2.16, "below_conduction_edge_in_hse06_ev": 2.91}, {"from_charge": "−1", "to_charge": "−2", "above_valence_edge_in_hse06_ev": 5.92, "below_conduction_edge_in_hse06_ev": -0.86, "notes_on_hse06": ["Here it lies within the conduction band."]}, {"from_charge": "−2", "to_charge": "−1", "above_valence_edge_in_hse06_ev": 3.15, "below_conduction_edge_in_hse06_ev": 1.91}], "u_by_charge_in_hse06_ev": {"+1": 0.09, "0": 2.32, "−1": 1.23}, "states_in_hse06": [{"charge": "+2", "unpaired_electrons": 0, "carriers": "on or beside the defect", "lowest_of_the_charges_tried_at_fermi_levels": "below 0.95 eV", "formation_energy_in_r2scan_ev": 7.33, "correction_included_in_hse06_ev": 1.47, "bonds_of_the_added_Si": "O at 1.61, O at 1.89, Si at 2.31, Si at 2.37 Å", "new_bonds_between_anions": ["O50–Si110 at 1.61 Å", "O64–Si110 at 1.89 Å"], "unpaired_electrons_tried_in_either_method": [0, 2], "starts": {"HSE06": 1, "r²SCAN": 15}, "largest_force_ev_per_angstrom": 0.027, "relaxed_positions_of_atoms_that_moved_over_0.15_angstrom": {"N2": [6.39, 10.81, 8.74], "N18": [7.25, 11.5, 3.72], "N19": [1.34, 5.82, 2.59], "N20": [3.04, 2.12, 5.93], "O21": [8.46, 3.67, 9.09], "O22": [11.68, 6.42, 0.41], "O24": [10.64, 4.54, 2.01], "O25": [3.95, 9.69, 8.49], "O26": [10.24, 6.99, 2.77], "O29": [3.77, 3.64, 8.1], "O30": [2.23, 3.77, 3.96], "O32": [3.82, 6.16, 7.32], "O33": [4.28, 1.97, 1.94], "O38": [4.49, 0.83, 4.04], "O39": [4.15, 8.9, 1.27], "O40": [5.48, 6.63, 0.65], "O41": [3.02, 4.12, 1.19], "O47": [3.71, 10.92, 6.21], "O50": [1.5, 6.75, 9.75], "O52": [11.79, 11.13, 5.51], "O54": [7.85, 1.28, 9.88], "O56": [6.08, 4.75, 8.02], "O57": [5.29, -0.37, 1.8], "O59": [5.55, 8.84, 10.37], "O60": [7.01, 5.66, 10.14], "O63": [3.11, 6.13, 4.73], "O64": [4.25, 5.59, 9.84], "O67": [8.3, 11.61, 7.54], "Si71": [4.2, 3.03, 0.79], "Si72": [5.45, 0.99, 2.73], "Si74": [3.28, 7.04, 6.06], "Si75": [3.13, 10.85, 7.72], "Si76": [11.26, 6.04, 1.97], "Si79": [4.51, 5.01, 8.19], "Si81": [7.54, 4.96, 8.73], "Si85": [5.64, 5.49, 10.96], "Si87": [4.71, 7.96, 0.11], "Si96": [2.25, 5.49, 1.21], "Si101": [11.49, 6.91, 10.08], "Si103": [1.84, 5.31, 4.17], "Si106": [5.07, 10.19, 9.57], "Si107": [7.98, 11.32, 9.13], "Si110": [3.04, 6.6, -0.73]}}, {"charge": "+1", "unpaired_electrons": 1, "carriers": "on or beside the defect", "lowest_of_the_charges_tried_at_fermi_levels": "above 0.95 eV and below 1.04 eV", "formation_energy_in_r2scan_ev": 7.52, "correction_included_in_hse06_ev": 0.39, "bonds_of_the_added_Si": "O at 1.62, Si at 2.30, Si at 2.35 Å", "new_bonds_between_anions": ["O50–Si110 at 1.62 Å"], "atoms_with_most_spin": [{"atom": "Si110", "spin": 0.55}, {"atom": "Si96", "spin": 0.15, "from_the_added_atom_angstrom": 2.3, "bonds": "O at 1.57, N at 1.69, Si at 2.30 Å"}], "unpaired_electrons_tried_in_either_method": [1, 3], "starts": {"HSE06": 1, "r²SCAN": 12}, "largest_force_ev_per_angstrom": 0.008, "relaxed_positions_of_atoms_that_moved_over_0.15_angstrom": {"N1": [10.27, 8.4, 9.7], "N2": [6.27, 10.84, 8.73], "N5": [5.74, 3.89, 0.48], "N11": [6.69, 2.08, 2.25], "N18": [7.21, 11.48, 3.72], "N19": [1.26, 5.77, 2.47], "N20": [3.02, 2.09, 5.87], "O21": [8.64, 3.69, 9.07], "O22": [11.12, 6.56, 0.48], "O24": [10.61, 4.5, 2.11], "O25": [3.87, 9.66, 8.43], "O26": [10.21, 6.97, 2.89], "O27": [8.67, 8.58, 7.42], "O29": [4.04, 3.47, 7.97], "O30": [2.2, 3.8, 3.94], "O33": [4.28, 1.93, 1.85], "O38": [4.44, 0.78, 3.96], "O39": [4.19, 8.83, 1.22], "O40": [5.48, 6.54, 0.52], "O41": [3.16, 4.17, 1.23], "O44": [5.54, 1.0, 6.37], "O47": [3.65, 10.89, 6.16], "O50": [1.12, 7.46, 10.21], "O53": [8.65, 10.38, 10.04], "O54": [7.69, 1.43, 9.85], "O57": [5.29, -0.41, 1.74], "O59": [5.42, 8.75, 10.28], "O61": [10.94, 5.74, 9.41], "O64": [4.6, 5.41, 9.61], "O66": [9.94, 9.18, 0.96], "O67": [8.2, 11.66, 7.56], "Si71": [4.24, 3.02, 0.72], "Si72": [5.43, 0.96, 2.67], "Si83": [4.17, 0.85, 5.51], "Si85": [5.71, 5.41, 10.81], "Si87": [4.62, 7.83, 0.05], "Si89": [10.18, 8.64, 8.0], "Si92": [9.99, 9.78, 10.67], "Si96": [2.32, 5.5, 1.19], "Si101": [11.22, 7.11, 10.23], "Si103": [1.77, 5.33, 4.08], "Si107": [7.82, 11.43, 9.15], "Si109": [4.25, 10.46, 1.09], "Si110": [2.71, 6.71, -0.72]}}, {"charge": "0", "unpaired_electrons": 0, "carriers": "on or beside the defect", "lowest_of_the_charges_tried_at_fermi_levels": "above 1.04 eV and below 3.36 eV", "formation_energy_in_r2scan_ev": 7.87, "bonds_of_the_added_Si": "Si at 2.28, Si at 2.28 Å", "other_minima": [{"uncorrected_energy_over_this_in_hse06_ev": 0.5, "unpaired_electrons": 0}, {"uncorrected_energy_over_this_in_hse06_ev": 1.01, "unpaired_electrons": 2}], "unpaired_electrons_tried_in_either_method": [0, 2], "starts": {"HSE06": 3, "r²SCAN": 18}, "largest_force_ev_per_angstrom": 0.033, "relaxed_positions_of_atoms_that_moved_over_0.15_angstrom": {"N2": [6.4, 10.92, 8.76], "N14": [4.17, 11.16, 10.73], "N19": [1.13, 5.81, 2.37], "O25": [4.01, 9.78, 8.4], "O39": [4.51, 9.02, 1.36], "O40": [5.65, 6.7, 0.48], "O41": [3.1, 4.67, 0.8], "O44": [5.67, 1.11, 6.42], "O47": [3.8, 11.05, 6.12], "O48": [3.48, 2.56, 10.66], "O54": [7.91, 1.27, 9.92], "O57": [5.2, 0.0, 1.78], "O59": [5.56, 8.9, 10.31], "O67": [8.34, 11.62, 7.56], "Si87": [4.74, 7.97, 0.07], "Si96": [2.21, 6.02, 1.0], "Si104": [6.82, 11.22, 7.07], "Si106": [5.07, 10.24, 9.55], "Si107": [8.01, 11.32, 9.16], "Si110": [2.47, 8.16, 0.25]}}, {"charge": "−1", "unpaired_electrons": 1, "carriers": "on or beside the defect", "lowest_of_the_charges_tried_at_fermi_levels": "above 3.36 eV and below 4.59 eV", "formation_energy_in_r2scan_ev": 10.44, "correction_included_in_hse06_ev": 0.26, "bonds_of_the_added_Si": "Si at 2.27, Si at 2.27 Å", "atoms_with_most_spin": [{"atom": "Si110", "spin": 0.7}], "unpaired_electrons_tried_in_either_method": [1], "starts": {"HSE06": 1, "r²SCAN": 17}, "largest_force_ev_per_angstrom": 0.041, "relaxed_positions_of_atoms_that_moved_over_0.15_angstrom": {"N2": [6.4, 10.85, 8.78], "N14": [4.21, 11.13, 10.74], "O39": [5.06, 9.18, 1.45], "O41": [3.14, 4.7, 0.78], "O44": [5.66, 1.1, 6.47], "O47": [3.77, 11.08, 6.13], "O50": [0.94, 5.79, 10.84], "O54": [7.91, 1.21, 9.95], "O59": [5.5, 8.8, 10.28], "O61": [10.49, 5.55, 9.39], "O67": [8.34, 11.59, 7.59], "Si87": [4.79, 8.04, 0.28], "Si101": [11.08, 6.65, 10.41], "Si106": [5.06, 10.16, 9.56], "Si107": [8.01, 11.26, 9.18], "Si110": [2.52, 8.15, 0.18]}}, {"charge": "−2", "unpaired_electrons": 0, "lowest_of_the_charges_tried_at_fermi_levels": "above 4.59 eV", "formation_energy_in_r2scan_ev": 14.39, "correction_included_in_hse06_ev": 1.16, "bonds_of_the_added_Si": "Si at 2.22, Si at 2.33, Si at 2.50 Å", "unpaired_electrons_tried_in_either_method": [0], "starts": {"HSE06": 1, "r²SCAN": 7}, "largest_force_ev_per_angstrom": 0.043, "relaxed_positions_of_atoms_that_moved_over_0.15_angstrom": {"N6": [9.26, 2.06, 2.97], "N11": [6.56, 2.05, 2.06], "O28": [2.73, 11.12, 1.53], "O37": [1.64, 10.69, 7.44], "O38": [4.76, 1.6, 4.15], "O39": [5.89, 9.54, 1.04], "O40": [6.39, 6.8, 0.38], "O41": [3.1, 4.83, 0.68], "O44": [5.69, 1.12, 6.54], "O47": [3.85, 11.17, 6.1], "O50": [1.21, 6.55, 10.92], "O51": [7.9, 4.33, 2.4], "O52": [11.43, 11.18, 5.49], "O57": [4.71, 0.06, 2.11], "O59": [5.19, 8.58, 10.11], "O60": [7.36, 5.4, 9.98], "O64": [4.81, 5.73, 9.57], "Si71": [4.07, 3.54, 0.61], "Si72": [5.0, 1.54, 2.56], "Si80": [7.78, 1.05, 2.67], "Si83": [4.36, 1.19, 5.62], "Si85": [5.96, 5.63, 10.74], "Si87": [5.37, 8.09, 0.47], "Si96": [2.31, 6.29, 1.0], "Si109": [4.28, 10.32, 1.2], "Si110": [3.65, 7.99, 1.86]}}], "notes_on_the_results": {"warnings": ["HSE06 often shares a hole between two O in silica, as at five of our six sites of Al there, where spin resonance finds it on one."]}}